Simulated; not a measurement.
{"formula": "BiTeI", "space_group": "P3m1", "property": "band gap under pressure", "method": {"name": "r²SCAN+rVV10, from cells of slightly less and more volume with the shape and atoms relaxed, at 0 K", "program": "dft", "known_error": "In our tests of r²SCAN on nine mostly stiff crystals without moments, the gap's dE/d ln V was on average 1.0 eV from the measured one and its dE/dP 7 meV per GPa, though a soft crystal's error per GPa can be many times that."}, "notes": ["Its molecules, chains or layers are only weakly bound to one another, so the modulus, and any slope per GPa, is rough.", "The remaining notes are on the crystal's structure and ground state.", "The ground state's two gaps alone don't show whether spin–orbit coupling has inverted the bands.", "Without spin–orbit coupling, the gap in r²SCAN+rVV10 of a compound of Pb, Bi or Po can be far wider than the real one, as it is in PbTe and Bi₂Te₃.", "With spin–orbit coupling a gap in r²SCAN+rVV10 is usually too narrow, unless the bands are inverted, so it needn't be nearer the real one than the gap without."], "caution": "Some of these results are doubtful; see the notes after them.", "structure": {"cell": {"a": 4.357, "c": 7.012}, "sites": [["Bi", "1a", 0, 0, 0], ["Te", "1b", "1/3", "2/3", 0.2426], ["I", "1c", "2/3", "1/3", 0.7005]], "relaxed_in": "r²SCAN+rVV10", "starting_structure": "a calculated one from the Materials Project"}, "values": {"gap_slope_with_pressure_meV_per_GPa": -68.4, "gap_slope_with_log_volume_eV": 1.33, "least_direct_gap_slope_with_log_volume_eV": 2.06, "hydrostatic_bulk_modulus_GPa": 19.5}, "measured": ["Measured: bulk modulus 20.5 GPa (third-order Birch-Murnaghan fit)."], "ground_state": {"method": "r²SCAN+rVV10", "program": "dft", "energy_above_hull_meV_per_atom": 0, "band_gap_eV": 1.47, "band_gap_with_spin_orbit_eV": 0.35, "magnetic_order": "none"}, "notes_on_the_results": {"notes": ["With 2% less and more volume (steps of 0.02 in ln V), and the shape and atoms relaxed, the pressure changes by +0.42 and −0.35 GPa, which is a bulk modulus of 19.5 GPa. Each 1% of volume changes a by 0.20% and c by 0.61%.", "The r²SCAN+rVV10 gap changes by −27 meV when squeezed and by +26 meV when stretched, so dE/d ln V is 1.33 eV and dE/dP is −68.4 meV per GPa.", "The least direct gap changes by −43 meV when squeezed and by +40 meV when stretched, so its dE/d ln V is 2.06 eV and its dE/dP is −105.9 meV per GPa.", "Spin–orbit coupling more than halves the gap in r²SCAN+rVV10, so these values, which leave it out, may be far off."]}, "run_times": {"this_property": ["r²SCAN+rVV10 relaxation in a fixed cell, 5 runs (3 atoms, 450 k-points): from 10 s (1 step) to 26 s (4 steps) on 4 vCPUs (AMD EPYC), summing to 83 s.", "r²SCAN+rVV10 single point with band energies, 3 runs (3 atoms, 108 k-points): from 10 s (bands at 48 k-points) to 11 s (bands at 47 k-points) on 4 vCPUs (AMD EPYC), summing to 32 s.", "Together these used 7.7 vCPU-minutes."]}}